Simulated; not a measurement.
{"formula": "Y2Cu4GaSi3", "space_group": "P-4m2", "property": "optical response and colour of a metal", "method": {"name": "r²SCAN", "program": "dft", "known_error": "In our tests on 21 metals, its reflectance near 633 nm missed the measured one by 4 percentage points in the median, but by 19 to 28 in copper, TiN and AuAl₂, and in an earlier test by 38 in VN."}, "notes": ["The spectrum is that of independent particles, without local fields or spin–orbit coupling. The free electrons' damping isn't calculated, but taken as 0.1 eV. The transitions between bands are smeared by 0.1 eV, and their lifetimes, which would smooth peaks and dips, are left out.", "A reflectance is a flat surface's at normal incidence, and the colour is that of its mirror reflection in daylight. They and ε are means over polarisations. The film is free-standing and has that mean ε, and the sunlight is AM1.5G. The sphere is far smaller than the wavelength, and a value for a range is a mean over photon energy. The dip is the lowest clear local minimum from 390 to 750 nm, and its place is only rough.", "r²SCAN puts the filled d bands of Cu too high, so any transitions from them begin too low, in a true metal by some tenths of an eV.", "The lowest plasmon is taken as the first energy at which ε₁ rises through zero with an ε₂ under 2, or under 5 if that zero is sharp. The strongest peak of energy loss can lie far higher. Over 8 eV ε₁ often grazes zero, so the plasmon can be many eV wide, and another zero could have counted. Its energy hasn't been tested against measurement."], "structure": {"cell": {"a": 3.958, "c": 10.09}, "sites": [["Y", "2g", 0, 0.5, 0.2428], ["Cu", "1a", 0, 0, 0], ["Cu", "1b", 0.5, 0.5, 0], ["Cu", "2g", 0, 0.5, 0.6389], ["Ga", "1c", 0.5, 0.5, 0.5], ["Si", "1d", 0, 0, 0.5], ["Si", "2g", 0, 0.5, 0.8686]], "relaxed_in": "r²SCAN", "starting_structure": "a calculated one from the Alexandria database"}, "values": {"unscreened_plasma_energy_of_free_electrons_eV": 5.0, "least_unscreened_plasma_energy_over_polarisations_eV": 4.49, "polarisation_of_plasmon_and_onset": "across c", "lowest_plasmon_eV": 15.57, "interband_onset_eV": null, "reflectance_percent": {"450 nm": 51, "550 nm": 50, "633 nm": 47, "650 nm": 47}, "permittivity_at_633_nm": {"ε1": 3.4, "ε2": 16}, "dip_in_reflectance": {"wavelength_nm": 740, "reflectance_percent": 46}, "interband_ε2": {"0.5 eV": 61, "0.75 eV": 30, "1 eV": 22, "1.25 eV": 15, "1.5 eV": 13, "2 eV": 16, "3 eV": 13, "5 eV": 9.3}, "colour_CIELAB": {"L*": 76, "a*": -3, "b*": -1, "C*": 3}, "sunlight_absorbed_by_an_opaque_piece_percent": 43, "daylight_through_a_10_nm_film_percent": 25, "width_of_hyperbolic_range_eV": 0.0, "absorption_of_a_small_sphere_in_water_um2_per_um3": {"400 to 700 nm": 15, "700 to 1350 nm": 8.0}, "mean_interband_ε2_from_800_to_2500_nm": 24}, "ground_state": {"method": "r²SCAN", "program": "dft", "energy_above_hull_meV_per_atom": 21, "magnetic_order": "none"}, "notes_on_the_results": {"notes": ["The free electrons' plasma energy is 5.00 eV (5.2 across c and 4.5 along c). The plasmon is given for light polarised across c, where the crystal conducts best. That polarisation's ε₁ first rises through zero at 1.56 eV, but with an ε₂ of 16 that is too damped to count as a plasmon. The lowest zero that is sharp, or has little loss, is the plasmon at 15.57 eV.", "Up to 8 eV, the mean ε₂ of the transitions between bands has a local peak of 19 at 2.3 eV. For light polarised across c, the ε₂ of the transitions between bands is already over 1 at 0.3 eV, the lowest energy that is looked at, so no onset is given. A clear window, in which it stays under 1 just above the plasmon, is looked for only where the plasmon lies under 5 eV.", "At 633 nm, depending on the polarisation, it reflects 48% across c and 44% along c, a contrast of 4 points.", "The absorption of a small sphere of it in water has no strong, clear peak between 0.5 and 5 eV, but rises to 58 μm² per μm³ by 5 eV. The sphere's plasmon needs ε₁ near −3.5 and a small ε₂.", "From 2.40 eV to 3.45 eV, ε₁ is negative for one polarisation and positive for another, and that is the widest of several such stretches. But to count as hyperbolic it has to be larger in size than ε₂ in both, and no such range is 0.05 eV wide. Within that stretch it comes nearest at 2.75 eV, where ε is −2.7 + 16i across c and 2.2 + 13i along c."]}, "run_times": {"this_property": ["r²SCAN single point with independent-particle optics (10 atoms, 384 k-points, 192-point k-mesh for the optics, 121 bands, k·p interpolation between the k-points): 97 s on 4 vCPUs (AMD EPYC)."]}}